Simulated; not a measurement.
{"formula": "AgCu2F4", "space_group": "C2/c", "property": "electric field gradients and quadrupole couplings", "method": {"name": "r²SCAN+U (U = 3 eV on Cu)", "program": "dft", "known_error": "In our tests on 74 crystals, none a known magnet or with a U, 83 quadrupole couplings lay typically 10% from the measured ones, but small ones can be far off, and in four salts with nearly degenerate d orbitals Fe's Mössbauer splittings were mostly 1.6 to 3 times too large."}, "notes": ["The gradients are for atoms at rest. Vzz is the tensor's principal value of largest size. A coupling is the size of eQVzz/h, for the isotope's tabulated quadrupole moment Q (Stone, IAEA, INDC(NDS)-0833, 2021). A site's number counts its element's sites in the structure's order.", "The gradients are those of the magnetic state, whose order, uneven filling of the orbitals or slight distortion can give a site a gradient or an asymmetry that the structure's symmetry forbids. Where it makes a site's atoms differ, the largest is given. An NQR line leaves out the hyperfine field of that order, which would split it.", "The remaining notes are on the crystal's structure and ground state.", "In our tests on five chlorides and bromides, the gap in r²SCAN with a U was up to 1.5 eV too narrow. We have tested no fluoride, whose gap may be several eV too narrow.", "r²SCAN+U can choose the wrong magnetic order, or give one to a crystal that really has none.", "Where Cu is beyond divalent, the gap and the moments can be false: r²SCAN with a U gave both to LaCuO₃, whose films are paramagnetic metals (Wang et al., arXiv:2504.07369, 2025).", "With a U, an order of the d orbitals can distort a crystal far more than it really does."], "caution": "Some of these results are doubtful; see the notes after them.", "values": {"sites": {"Ag": {"Vzz_1e21_V_per_m2": 6.95, "asymmetry": 0.65}, "Cu1": {"Vzz_1e21_V_per_m2": 12.1, "asymmetry": 0.13, "Vzz_axis": "at 89° to its shortest bond (to F)", "isotope": "63Cu", "quadrupole_coupling_size_MHz": 64.6, "highest_NQR_line_MHz": 32.4}, "Cu2": {"Vzz_1e21_V_per_m2": -16.0, "asymmetry": 0.06, "Vzz_axis": "along a", "isotope": "63Cu", "quadrupole_coupling_size_MHz": 85.2, "highest_NQR_line_MHz": 42.6}, "F1": {"Vzz_1e21_V_per_m2": 6.32, "asymmetry": 0.63}, "F2": {"Vzz_1e21_V_per_m2": 7.28, "asymmetry": 0.87}}}, "structure": {"cell": {"a": 7.606, "b": 10.49, "c": 5.205, "beta": 123.22}, "sites": [["Ag", "4e", 0, 0.3864, 0.25], ["Cu", "4a", 0, 0, 0], ["Cu", "4c", 0.25, 0.25, 0], ["F", "8f", 0.1001, 0.2001, 0.5834], ["F", "8f", 0.2182, 0.4242, 0.8651]], "relaxed_in": "r²SCAN+U (U = 3 eV on Cu)", "starting_structure": "a calculated one from the Alexandria database"}, "ground_state": {"method": "r²SCAN+U", "program": "dft", "energy_above_hull_meV_per_atom": 140, "magnetic_order": "antiferromagnetic", "kind_of_order_is_decided_in_this_method": false}, "notes_on_the_results": {"notes": ["By Löwdin's projections, Cu1's d orbitals hold 9.86 electrons, and dxy + dx²−y² − (dxz + dyz)/2 − dz² is +0.05, with z along the axis of Vzz; Cu2's d orbitals hold 9.21 electrons, and dxy + dx²−y² − (dxz + dyz)/2 − dz² is −0.71, with z along the axis of Vzz. These counts move charge from anions to cations, so they compare only between sites with like neighbours, and to about 0.03 electron. A positive imbalance makes Vzz more positive, but uneven p orbitals, which aren't counted, often outweigh it.", "Where the asymmetry is near 1, Vzz's sign and axis say little.", "The remaining notes are on the crystal's structure and ground state.", "The crystal's relaxation began in space group I4_1/a with 14 atoms in the primitive cell, and didn't keep that symmetry.", "The magnetic order is undecided, since a start with parallel spins from this structure ends lower.", "Against the structure on which the magnetic orders were first compared, the lowest one's relaxation strains the crystal by up to 15.6% and shifts atoms by up to 0.25 Å.", "Relaxed from the crystal's structure, a start with parallel spins ends as low or lower, so the magnetic order is in doubt.", "The electrons with a U may settle in several states, and this is the lowest that a search found in this cell."]}, "run_times": {"this_property": ["r²SCAN+U single point with electric field gradients (28 atoms, 288 k-points, spin-polarised): 2.0 min on 16 vCPUs (AMD EPYC).", "r²SCAN+U single point (28 atoms, 288 k-points, spin-polarised): 2.6 min on 16 vCPUs (AMD EPYC).", "Together these used 74 vCPU-minutes."]}}